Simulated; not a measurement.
{"formula": "MnCo2Pt8", "space_group": "C2/m", "property": "Bader charges", "method": {"name": "r²SCAN, with Bader's analysis of the density", "program": "our DFT code", "known_error": "In our tests on over 100 crystals, our DFT code's and VASP's mean charges of an element differed by 0.01 e in the median, and by about 0.3 e at most, in perchlorates, where our DFT code's match a calculation with all the electrons."}, "notes": ["Sites are numbered by element in the order of the structure's list, and are given only where an element's atoms differ by 0.05 e or more.", "A Bader charge is not an oxidation state: in a salt it's usually smaller, and in an alloy it also counts how the atoms share the space.", "Our own script averages the atoms' charges, and gives any maximum of the density on a bond between two like atoms of a non-metal or metalloid to those atoms.", "Electrons between the atoms, as in an electride, count as an atom's unless the density has a maximum there.", "The values leave out spin–orbit coupling.", "The remaining notes are on the crystal's structure and ground state.", "r²SCAN puts the magnetic metals Cr, Fe and Co too low in energy beside many of their compounds, so one that has been made can seem unstable, most of all where that element is among its competing phases.", "r²SCAN can give a metal moments that are too large, or that the real one lacks, and can choose the wrong order."], "structure": {"cell": {"a": 13.999, "b": 3.889, "c": 6.125, "beta": 105.4}, "sites": [["Mn", "2a", 0, 0, 0], ["Co", "4i", 0.2728, 0, 0.3641], ["Pt", "4i", 0.0979, 0, 0.4544], ["Pt", "4i", 0.1816, 0, 0.9179], ["Pt", "4i", 0.3596, 0, 0.8071], ["Pt", "4i", 0.4521, 0, 0.2742]], "relaxed_in": "r²SCAN", "starting_structure": "a calculated one from the Alexandria database"}, "values": {"mean_charges_e": {"Mn": 1.11, "Co": 0.7, "Pt": -0.31}, "charges_of_unlike_sites_e": {"Pt1": -0.33, "Pt2": -0.28, "Pt3": -0.35, "Pt4": -0.29}, "mean_basin_volumes_Å3": {"Mn": 9.6, "Co": 9.9, "Pt": 16.4}}, "ground_state": {"method": "r²SCAN", "program": "our DFT code", "energy_above_hull_meV_per_atom": 41, "magnetic_order": "ferromagnetic"}, "run_times": {"this_property": ["Our DFT code, r²SCAN single point with Bader charges (11 atoms, 588 k-points, spin-polarised): 65 s on 16 vCPUs (AMD EPYC)."]}}